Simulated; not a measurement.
{"material": "amorphous LaAlO₃", "defect": "holes trapped by the film itself, singly and as a closed-shell pair", "method": "These results are calculated by density functional theory, in the hybrid HSE06 unless a key names another functional. The film is modelled by 6 periodic cells, with no surface, which were chosen from 8 for a low energy and a wide gap. First the learned potential PET-MAD-S 1.6 quenched them from the melt at about 60 K/ps, with springs to keep hot anions from pairing. r²SCAN then aged each by keeping whichever of over 100 local disturbances lowered it, and r²SCAN+rVV10 relaxed it to zero stress. Plain r²SCAN then relaxed its atoms once more. Each site is one cell, with the deepest trap that was found in it at each charge. A pair can lie elsewhere than a single carrier, or switch several bonds, so U needn't be one trap's. Our plane-wave PAW DFT code relaxed each charge at fixed volume and spin, first in r²SCAN (500 eV) from distorted starts and from the neighbouring charges' structures, and then in HSE06 (450 eV) from the best of those, at the k-point (¼, ¼, ¼), with Γ too for the band edges. Spin–orbit coupling and zero-point motion are left out. Charged cells have Kumagai and Oba's correction, and vertical levels that of Gake et al., both in our own code, with the film's dielectric constants from perturbation theory in r²SCAN, at Γ in one to three of its cells.", "known_error": "In our tests, mostly on vacancies, H and main-group guests in oxides and nitrides, a site's thermodynamic level in HSE06 moved by 0.05 eV in VASP at the same structures (root mean square), by 0.2 in a cell four times as large, and by 0.2 with 60% more starts, which moved a mean of six sites by 0.1. Most hardly moved, and a few by 1 eV or more. Those starts moved HSE06's vertical levels by 0.4 eV, and formation energies in both HSE06 and r²SCAN by 0.2, apart from two sites in Si₃N₄. Where we compared them, HSE06's gaps of such cells lay from about 1.5 eV under measured ones (SiO₂ and AlN) to about 1 over (Nb₂O₅), so whether a level near an edge is in a real film's gap isn't settled.", "check_against_measurements": "In HSE06, eleven vertical levels in amorphous oxides were 0.9 eV from measured absorption, photoemission and detrapping energies (root mean square), which misses our bar of 0.6, though an absorption also has the attraction that these leave out. The error in a change was 1.2 eV, against 2.1 for predicting none. HSE06's thermodynamic levels in two silicate glasses failed against redox potentials in melts: under 80% of pairs were in order, and changes were worse than predicting none. A melt compensates each charge and these cells don't, and the errors follow the defect's charge, by about 1 eV for each unit.", "definitions": "A level is the Fermi level at which two relaxed charges are equal in energy, whatever barrier lies between them. A vertical level keeps the atoms of its first charge, and has no attraction between electron and hole. Each method's edges are its own highest filled and lowest empty levels of the same cell with nothing added. They can be tail states, and they and the film's own traps can lie on the miscoordinated atoms that a fast quench leaves. U is the level at which a charge gains an electron less that at which it loses one. A carrier counts as spread if under about half of it lies in a sphere of 15 atoms' volume. So small a cell can't hold a shallow, hydrogen-like state. A state with no unpaired electron is spin-restricted. Each method has its own state of each charge, which is the lowest that it found, except that one with a spread carrier has to be 0.7 eV lower to count. Charges that weren't tried can be lower, as the film itself can trap further carriers. A bond is any contact within 0.45 Å of the covalent radii's sum that no third atom bridges at over 80°. An atom's spin or share is that in its Voronoi cell.", "charges_tried": ["+2", "+1", "0"], "site": "6 of 6", "the_host_cells_atoms_by_number_of_bonds_in_r2scan": {"Al": {"4": 16, "5": 5}, "La": {"6": 9, "7": 7, "8": 5}, "O": {"3": 21, "4": 41, "5": 1}}, "structure_before_relaxing_made_from_the_r2scan_host": {"lattice_angstrom": [[11.279, -0.109, -0.594], [-0.114, 11.239, 0.121], [-0.589, 0.108, 11.997]], "positions_angstrom": {"Al1": [9.94, 8.57, 10.46], "Al2": [1.31, 3.86, 5.98], "Al3": [10.45, 3.43, 3.3], "Al4": [5.85, 9.24, 1.19], "Al5": [0.14, 8.69, 5.21], "Al6": [9.59, 3.07, 6.33], "Al7": [3.1, 6.09, 8.29], "Al8": [7.46, 5.96, 12.18], "Al9": [9.51, 1.26, 1.74], "Al10": [6.97, 2.63, 9.95], "Al11": [7.73, 1.95, 4.01], "Al12": [1.02, 6.56, 10.64], "Al13": [4.09, 8.03, -1.28], "Al14": [3.2, 5.83, 5.51], "Al15": [5.57, 4.39, 4.13], "Al16": [6.9, 6.48, 2.33], "Al17": [8.65, 10.23, 0.07], "Al18": [3.39, 0.26, 1.31], "Al19": [0.38, 6.06, 7.49], "Al20": [2.9, 1.43, 7.67], "Al21": [5.07, 5.32, 10.15], "La22": [3.29, 6.24, 1.86], "La23": [3.0, 9.24, 7.44], "La24": [2.47, 3.36, 10.62], "La25": [6.49, 8.39, 9.4], "La26": [5.67, 3.47, 7.23], "La27": [9.36, 8.52, 7.25], "La28": [5.06, 0.09, 10.19], "La29": [9.08, 5.77, 5.07], "La30": [-0.38, 6.76, 2.0], "La31": [3.41, 9.26, 3.7], "La32": [6.19, -0.03, 6.46], "La33": [8.96, 0.56, 8.91], "La34": [5.91, 2.95, 1.12], "La35": [8.55, 9.72, 3.63], "La36": [10.47, 3.39, 11.4], "La37": [0.28, 0.66, 5.88], "La38": [0.44, 10.24, 2.09], "La39": [1.14, 11.13, 10.22], "La40": [2.35, 2.95, 2.93], "La41": [5.87, 7.34, 5.69], "La42": [8.49, 5.42, 9.06], "O43": [10.05, 6.24, 7.57], "O44": [7.8, 10.11, 7.71], "O45": [4.28, 4.52, 11.52], "O46": [10.02, 9.05, 0.05], "O47": [1.57, 4.68, 1.62], "O48": [5.45, 8.87, -0.49], "O49": [0.56, 2.77, 4.67], "O50": [4.42, 1.54, 6.82], "O51": [6.34, 4.17, 9.41], "O52": [10.55, 2.68, 1.72], "O53": [10.29, 0.15, 2.89], "O54": [5.69, 7.78, 2.22], "O55": [6.78, 5.72, 3.92], "O56": [6.08, 1.93, 11.24], "O57": [4.24, 6.98, 9.54], "O58": [7.68, 0.33, 4.65], "O59": [6.68, 1.51, 8.58], "O60": [2.32, 4.55, 4.65], "O61": [10.34, 9.75, 5.46], "O62": [2.46, 0.36, 2.83], "O63": [4.8, 9.48, 5.58], "O64": [2.11, 10.65, 0.44], "O65": [2.74, 9.44, 9.84], "O66": [7.03, 6.85, 7.61], "O67": [8.15, 7.94, 5.11], "O68": [3.2, 1.43, 9.42], "O69": [1.76, 11.21, 7.68], "O70": [3.74, 1.91, 0.81], "O71": [6.9, 5.05, 1.28], "O72": [7.93, 1.84, 2.27], "O73": [5.0, 10.03, 8.38], "O74": [-0.17, 7.5, 11.46], "O75": [1.76, 8.05, 2.31], "O76": [3.71, 7.02, 6.89], "O77": [9.73, 0.44, 0.22], "O78": [6.35, 2.88, 4.53], "O79": [10.95, 4.28, 6.1], "O80": [9.6, 5.23, -0.3], "O81": [10.29, 5.15, 3.21], "O82": [9.19, 2.9, 4.52], "O83": [7.48, 9.91, 1.35], "O84": [4.47, 4.18, 2.79], "O85": [6.51, 6.32, 10.75], "O86": [10.36, 9.87, 9.31], "O87": [1.48, 6.78, 8.87], "O88": [7.29, 10.44, 10.52], "O89": [0.49, 1.96, 10.84], "O90": [10.61, 8.47, 3.05], "O91": [1.66, 9.57, 5.23], "O92": [8.7, 2.83, 9.94], "O93": [10.01, 1.5, 6.92], "O94": [2.48, 7.03, 11.57], "O95": [4.65, 10.42, 1.75], "O96": [8.7, 7.77, 9.56], "O97": [3.88, 4.6, 8.82], "O98": [0.07, 7.25, 6.17], "O99": [4.83, 4.97, 5.63], "O100": [0.63, 4.86, 10.64], "O101": [8.22, 4.0, 6.88], "O102": [8.39, 7.03, 1.53], "O103": [3.68, 6.97, 4.21], "O104": [1.99, 5.31, 6.94], "O105": [1.78, 2.51, 6.96]}}, "gap_in_hse06_ev": 5.2, "gap_in_r2scan_ev": 4.15, "levels": [{"charges": "+2/+1", "above_valence_edge_in_hse06_ev": 1.38, "below_conduction_edge_in_hse06_ev": 3.82, "above_valence_edge_in_r2scan_ev": 0.45}, {"charges": "+1/0", "above_valence_edge_in_hse06_ev": 0.92, "below_conduction_edge_in_hse06_ev": 4.28, "above_valence_edge_in_r2scan_ev": 0.18}, {"charges": "+2/0", "above_valence_edge_in_hse06_ev": 1.15, "below_conduction_edge_in_hse06_ev": 4.05, "above_valence_edge_in_r2scan_ev": 0.31}], "vertical_levels": [{"from_charge": "+1", "to_charge": "0", "above_valence_edge_in_hse06_ev": 2.41, "below_conduction_edge_in_hse06_ev": 2.79}], "u_by_charge_in_hse06_ev": {"+1": -0.47}, "states_in_hse06": [{"charge": "+2", "unpaired_electrons": 0, "carriers": "bound", "lowest_of_the_charges_tried_at_fermi_levels": "below 1.15 eV", "correction_included_in_hse06_ev": 0.41, "new_bonds_between_anions": ["O75–O103 at 1.46 Å"], "trapped_pairs": [{"what": "two holes, in a new bond", "mainly_on": [{"atom": "O75", "bonds": "O at 1.46, La at 2.42, La at 2.49 Å"}, {"atom": "O103", "bonds": "O at 1.46, Al at 1.89, La at 2.51, La at 3.04 Å"}]}], "other_minima": [{"uncorrected_energy_over_this_in_hse06_ev": 0.35, "unpaired_electrons": 0}], "unpaired_electrons_tried_in_either_method": [0], "starts": {"HSE06": 2, "r²SCAN": 17}, "largest_force_ev_per_angstrom": 0.031, "relaxed_positions_of_atoms_that_moved_over_0.15_angstrom": {"La22": [3.75, 5.82, 1.46], "La30": [-0.54, 6.79, 1.97], "La38": [0.28, 10.55, 2.01], "La40": [2.45, 2.84, 2.98], "O47": [2.04, 4.24, 1.3], "O64": [2.06, 10.5, 0.51], "O70": [3.92, 1.69, 0.66], "O75": [2.48, 7.27, 3.03], "O78": [6.37, 2.84, 4.74], "O84": [4.61, 3.97, 2.81], "O90": [10.95, 8.56, 2.86], "O103": [3.47, 6.86, 4.02]}}, {"charge": "+1", "unpaired_electrons": 1, "carriers": "bound", "correction_included_in_hse06_ev": 0.11, "atoms_with_most_spin": [{"atom": "O75", "spin": 0.93, "bonds": "La at 2.62, La at 2.66, La at 2.66, La at 2.74 Å"}], "other_minima": [{"uncorrected_energy_over_this_in_hse06_ev": 0.1, "unpaired_electrons": 1}, {"uncorrected_energy_over_this_in_hse06_ev": 0.31, "unpaired_electrons": 1}], "unpaired_electrons_tried_in_either_method": [1], "starts": {"HSE06": 6, "r²SCAN": 10}, "largest_force_ev_per_angstrom": 0.015, "relaxed_positions_of_atoms_that_moved_over_0.15_angstrom": {"La22": [3.47, 6.03, 1.74], "La30": [-0.53, 6.79, 1.93], "La38": [0.36, 10.39, 2.08], "O47": [1.8, 4.47, 1.54], "O75": [1.77, 8.04, 2.12], "O90": [10.75, 8.51, 2.99], "O103": [3.54, 6.94, 4.1]}}, {"charge": "0", "unpaired_electrons": 0, "lowest_of_the_charges_tried_at_fermi_levels": "above 1.15 eV", "unpaired_electrons_tried_in_either_method": [0], "starts": {"HSE06": 2, "r²SCAN": 3}, "largest_force_ev_per_angstrom": 0.031}]}